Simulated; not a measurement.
{"formula": "FeSiP6", "space_group": "C2/m", "property": "orbital make-up of the electronic states", "method": {"name": "r²SCAN, with Löwdin's projections of the states", "program": "our DFT code", "known_error": "In our tests on 61 crystals, our DFT code and VASP agreed within 0.05 eV on a centre and 1 point on a share nine times in ten, but another choice of orbitals often changes a share by 10 to 60% of itself, and typically moves a centre by 0.1 eV, or by 0.3 for an early metal's d and 0.7 for a metal's p."}, "notes": ["Our DFT code projects the states on free atoms' orbitals, made orthogonal by Löwdin's method, and our own script averages over energy, so counts and shares are approximate.", "A shell's centre is the mean energy of the middle 80% of its filled states, over all its element's atoms, and its marks are the means around their 10% and 90% points. Its count includes its share of the bonds, so a formally empty shell has one too.", "Energies are from the Fermi level, and states are counted down to −12 eV, or −17 for Si 3p and P 3p. A shell may have gaps between its marks, so its centre is a mean and needn't be a level. Weight in a distant band can pull a mark far out, and the centre too.", "Densities of states are of both spins, and are converged to about 5%, except beside narrow peaks and in dips. Those at the Fermi level are averaged over about 0.1 eV, so beside a steep edge they take in its tail.", "The rest of the states lies in shells that aren't named, such as most elements' outer s, or in no orbital, as between the atoms. Most metals' empty p shells aren't projected on, so their neighbours' counts and shares take in part of that weight.", "The remaining notes are on the crystal's structure and ground state.", "r²SCAN puts the magnetic metals Cr, Fe and Co too low in energy beside many of their compounds, so one that has been made can seem unstable, most of all where that element is among its competing phases."], "values": {"filled_shells": {"Fe 3d": {"electrons_per_atom": 7.1, "centre_eV": -2.24, "lower_mark_eV": -4.9, "upper_mark_eV": -1.0}, "Si 3p": {"electrons_per_atom": 2.6, "centre_eV": -6.4, "lower_mark_eV": null, "upper_mark_eV": -2.5}, "P 3p": {"electrons_per_atom": 3.4, "centre_eV": -4.95, "lower_mark_eV": -10.6, "upper_mark_eV": -1.7}}, "states_at_the_fermi_level_per_eV_per_atom": 0.023, "mean_states_per_eV_per_atom_in_ranges_from_the_fermi_level": {"−1.5 to 0 eV": 0.36, "−0.3 to 0 eV": 0.054, "0 to 0.3 eV": 0.042, "0 to 1.5 eV": 0.31}, "shares_at_the_fermi_level_percent": {"P 3p": 55, "Fe 3d": 25, "Si 3p": 1, "the rest": 19}, "states_at_the_fermi_level_per_eV_per_atom_of_its_element": {"Fe 3d": 0.046, "Si 3p": 0.001, "P 3p": 0.017}}, "structure": {"cell": {"a": 11.136, "b": 7.909, "c": 7.878, "beta": 134.86}, "sites": [["Fe", "4e", 0.25, 0.25, 0], ["Si", "4f", 0.25, 0.25, 0.5], ["P", "4i", 0.1382, 0, 0.2712], ["P", "4i", 0.1575, 0, 0.0121], ["P", "8j", 0.0152, 0.3598, 0.8692], ["P", "8j", 0.1385, 0.1474, 0.6524]], "relaxed_in": "r²SCAN", "starting_structure": "a calculated one from the Alexandria database"}, "ground_state": {"method": "r²SCAN", "program": "our DFT code", "energy_above_hull_meV_per_atom": 53, "magnetic_order": "none"}, "notes_on_the_results": {"notes": ["Part of Si 3p lies far down, among the s bands, which pull its lower mark down to −13.0 eV, so that isn't given as a value.", "Within 1.5 eV of the Fermi level the density of states, per eV and atom and averaged over about 0.1 eV, is highest (0.94) at the lower end of that range. Within 1.5 eV of the Fermi level it is lowest (0.022) at −0.05 eV."]}, "run_times": {"this_property": ["Our DFT code, r²SCAN single point with density of states (16 atoms, 7×7×7 k-mesh, 12×12×12 k-mesh for the density of states): 47 s on 16 vCPUs (AMD EPYC)."]}}